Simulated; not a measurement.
{"series": "RuO4* → RuO3* + O*, on the clean faces of conductors", "what_changes": "the face", "about": "These values are gathered from the members' own records, and the series may have further members that aren't given here. A pair of members is compared in the methods that have both. The methods disagree on it if two put it in opposite orders, each by more than any stated margin, and it's otherwise too close to tell if one is within that margin. Signs are counted likewise. A percentage is null where the mean size is within the margin. Agreement between methods doesn't show that they're right.", "quantities": [{"quantity": "the barrier, as the rise from the reactants to the highest of them, the top and the products, in eV", "methods_and_checks": ["Plane-wave PAW DFT. rev-vdW-DF2 made the structures and vibrations, from starts that learned potentials proposed, and r²SCAN+rVV10, optB88-vdW and RPBE are single points on those structures. optB88-vdW is close kin to rev-vdW-DF2, so their agreement shows little, and RPBE has no dispersion, so it binds large fragments too weakly. A star marks what is adsorbed. Each fragment is alone in its cell on a clean face, where a film that grows is crowded and rough. Energies are electronic, with no zero-point energy unless they say so. Against 15 barriers of small molecules on Ru, Rh, Ir and NiAl, derived from measurements (three are those of functionals that match molecular beams, one of them RPBE), the mean absolute error was 0.41 eV (46% of the mean size) in rev-vdW-DF2, 0.50 (55%) in r²SCAN+rVV10, 0.35 (39%) in optB88-vdW and 0.16 (18%) in RPBE. On average rev-vdW-DF2 put the 7 from the gas 0.56 eV (77%) too low, the 5 splittings on the surface 0.29 eV (31%) too low and the 3 recombinations 0.28 eV (22%) too high. In rev-vdW-DF2, 29 differences between them of over 0.2 eV (0.87 on average) were 58% off, and 86% had the right sign. So rev-vdW-DF2 missed our pass mark (0.2 eV and 25%, with differences under 50% off and 85% right in sign). RPBE met it. Trends between faces are barely tested. No measured case had a halogen, a precursor or a large ligand, or was on Mo or a silicide. In all 26 whole reactions that were checked against tabulated enthalpies (of metal halides, carbonyls and RuO₄), all four methods put the way from the gaseous precursor to the film too far uphill, by a mean 1.6 to 1.9 eV a molecule (47% to 57% of the mean size). Their spread doesn't show this error, and how it's shared among the steps is unknown."], "members": [{"member": "CsCl-type RuSi(110)", "note": "The top moves an atom of the slab by 1.45 Å, so it doesn't simply lie on the face as that was cut.", "rev-vdW-DF2": 0.89, "r²SCAN+rVV10": 0.9, "optB88-vdW": 1.06, "RPBE": 0.84}, {"member": "Ru(0001)", "note": "The saddle's mode hardly changes the reacting Ru–O distance, so it's mainly another motion, such as a turn, a slide or an approach to the slab. Further bonds part past its top. On PET-MAD the molecule broke as it landed in 25 of 64 tries, so it probably also has a faster way to split than this one.", "rev-vdW-DF2": 0.13, "r²SCAN+rVV10": 0.08, "optB88-vdW": 0.14, "RPBE": 0.22}, {"member": "Ru(10-11)", "note": "On PET-MAD the molecule broke as it landed in 41 of 112 tries, so it probably also has a faster way to split than this one.", "rev-vdW-DF2": 0.12, "r²SCAN+rVV10": 0.16, "optB88-vdW": 0.14, "RPBE": 0.06}, {"member": "Ru(10-15)", "note": "On PET-MAD the molecule broke as it landed in 26 of 112 tries, so it probably also has a faster way to split than this one.", "rev-vdW-DF2": 0.1, "r²SCAN+rVV10": 0.1, "optB88-vdW": 0.1, "RPBE": 0.09}, {"member": "RuAl(100)", "note": "RuO4* moves an atom of the slab by 0.77 Å, so it doesn't simply lie on the face as that was cut. ", "rev-vdW-DF2": 0.74, "r²SCAN+rVV10": 0.77, "optB88-vdW": 0.76, "RPBE": 0.73}, {"member": "RuAl(110)", "note": "Further bonds part past its top. The top has a moment, but r²SCAN+rVV10 would make the whole slab a magnet. So that method ran without spin, and its energy includes rev-vdW-DF2's change with spin, of -0.01 eV. On PET-MAD the molecule broke as it landed in 46 of 112 tries, so it probably also has a faster way to split than this one.", "rev-vdW-DF2": 0.34, "r²SCAN+rVV10": 0.35, "optB88-vdW": 0.3, "RPBE": 0.25}], "agreement": {"margin": 0.05, "all methods but RPBE": {"on_each_member's_sign": {"agree": 6, "disagree": 0}, "on_each_pair's_order": {"agree": 12, "disagree": 0, "too_close_to_tell": 3}}, "all methods": {"on_each_member's_sign": {"agree": 6, "disagree": 0}, "on_each_pair's_order": {"agree": 11, "disagree": 1, "too_close_to_tell": 3}}, "r²SCAN+rVV10 against rev-vdW-DF2": {"on_each_member's_sign": {"agree": 6, "disagree": 0}, "on_each_pair's_order": {"agree": 12, "disagree": 0, "too_close_to_tell": 3}, "mean_difference": 0.00667, "mean_absolute_difference_as_percent_of_the_mean_size": 6.0, "mean_absolute_difference_in_changes_between_members_as_percent_of_their_mean_size": 9.0}, "optB88-vdW against rev-vdW-DF2": {"on_each_member's_sign": {"agree": 6, "disagree": 0}, "on_each_pair's_order": {"agree": 12, "disagree": 0, "too_close_to_tell": 3}, "mean_difference": 0.03, "mean_absolute_difference_as_percent_of_the_mean_size": 11.2, "mean_absolute_difference_in_changes_between_members_as_percent_of_their_mean_size": 18.6}, "RPBE against rev-vdW-DF2": {"on_each_member's_sign": {"agree": 6, "disagree": 0}, "on_each_pair's_order": {"agree": 11, "disagree": 0, "too_close_to_tell": 4}, "mean_difference": -0.0217, "mean_absolute_difference_as_percent_of_the_mean_size": 13.4, "mean_absolute_difference_in_changes_between_members_as_percent_of_their_mean_size": 18.1}}}, {"quantity": "the reaction's energy, in eV", "methods_and_checks": ["Plane-wave PAW DFT. rev-vdW-DF2 made the structures and vibrations, from starts that learned potentials proposed, and r²SCAN+rVV10, optB88-vdW and RPBE are single points on those structures. optB88-vdW is close kin to rev-vdW-DF2, so their agreement shows little, and RPBE has no dispersion, so it binds large fragments too weakly. A star marks what is adsorbed. Each fragment is alone in its cell on a clean face, where a film that grows is crowded and rough. Energies are electronic, with no zero-point energy unless they say so. Against 9 binding energies of H, O and small molecules on Ru, Rh and Ir, derived from measurements, the mean absolute error was 0.33 eV (29% of the mean size) in rev-vdW-DF2, 0.49 (43%) in r²SCAN+rVV10, 0.33 (29%) in optB88-vdW and 0.29 (25%) in RPBE. In rev-vdW-DF2, all of them were too strong. RPBE's error is mostly that of NH₃ and two alkanes, which it binds too weakly or not at all. In rev-vdW-DF2, 7 differences between them of over 0.2 eV (0.61 on average) were 25% off, and 100% had the right sign. So rev-vdW-DF2 missed our pass mark (0.2 eV and 25%, with differences under 50% off and 85% right in sign). Trends between faces are barely tested. No measured case had a halogen, a precursor or a large ligand, or was on Mo or a compound. In all 26 whole reactions that were checked against tabulated enthalpies (of metal halides, carbonyls and RuO₄), all four methods put the way from the gaseous precursor to the film too far uphill, by a mean 1.6 to 1.9 eV a molecule (47% to 57% of the mean size). Their spread doesn't show this error, and how it's shared among the steps is unknown."], "members": [{"member": "Ru(0001)", "rev-vdW-DF2": -1.22, "r²SCAN+rVV10": -1.35, "optB88-vdW": -1.2, "RPBE": -1.35}, {"member": "Ru(10-11)", "rev-vdW-DF2": -0.55, "r²SCAN+rVV10": -0.62, "optB88-vdW": -0.46, "RPBE": -0.39}, {"member": "Ru(10-15)", "rev-vdW-DF2": -0.93, "r²SCAN+rVV10": -0.97, "optB88-vdW": -0.92, "RPBE": -1.08}, {"member": "RuAl(100)", "note": "RuO4* moves an atom of the slab by 0.77 Å, so it doesn't simply lie on the face as that was cut.", "rev-vdW-DF2": -0.16, "r²SCAN+rVV10": -0.05, "optB88-vdW": -0.08, "RPBE": -0.36}, {"member": "RuAl(110)", "rev-vdW-DF2": -0.13, "r²SCAN+rVV10": -0.18, "optB88-vdW": 0.01, "RPBE": -0.53}], "agreement": {"margin": 0.05, "all methods but RPBE": {"on_each_member's_sign": {"agree": 3, "disagree": 0, "too_close_to_tell": 2}, "on_each_pair's_order": {"agree": 9, "disagree": 1}}, "all methods": {"on_each_member's_sign": {"agree": 3, "disagree": 0, "too_close_to_tell": 2}, "on_each_pair's_order": {"agree": 7, "disagree": 2, "too_close_to_tell": 1}}, "r²SCAN+rVV10 against rev-vdW-DF2": {"on_each_member's_sign": {"agree": 4, "disagree": 0, "too_close_to_tell": 1}, "on_each_pair's_order": {"agree": 9, "disagree": 0, "too_close_to_tell": 1}, "mean_difference": -0.036, "mean_absolute_difference_as_percent_of_the_mean_size": 13.4, "mean_absolute_difference_in_changes_between_members_as_percent_of_their_mean_size": 17.3}, "optB88-vdW against rev-vdW-DF2": {"on_each_member's_sign": {"agree": 4, "disagree": 0, "too_close_to_tell": 1}, "on_each_pair's_order": {"agree": 9, "disagree": 0, "too_close_to_tell": 1}, "mean_difference": 0.068, "mean_absolute_difference_as_percent_of_the_mean_size": 11.4, "mean_absolute_difference_in_changes_between_members_as_percent_of_their_mean_size": 11.2}, "RPBE against rev-vdW-DF2": {"on_each_member's_sign": {"agree": 5, "disagree": 0}, "on_each_pair's_order": {"agree": 7, "disagree": 1, "too_close_to_tell": 2}, "mean_difference": -0.144, "mean_absolute_difference_as_percent_of_the_mean_size": 34.8, "mean_absolute_difference_in_changes_between_members_as_percent_of_their_mean_size": 40.3}}}]}